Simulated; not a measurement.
{"formula": "La7Ni16", "space_group": "I-42m", "property": "plasma frequency and Fermi velocity", "method": {"name": "r²SCAN", "program": "The DFT code and BoltzTraP2 26.3.1", "known_error": "In our tests on 28 metals, its plasma frequencies missed the measured ones by 13% in the median and were mostly too high, most of all in the magnets Fe and FeSn, at 1.7 and 2.6 times the measured."}, "notes": ["BoltzTraP2 interpolated the bands from 905 irreducible k-points. The sums over the Fermi surface are at 300 K, without spin–orbit coupling. The plasma frequency is Drude's, unscreened. All electrons are taken to have one mean free path λ, which isn't calculated. Correlations that make electrons heavier are left out."], "values": {"plasma_frequency_eV": 1.68, "rms_fermi_velocity_1e5_m_per_s": 1.74, "resistivity_times_mean_free_path_1e-16_ohm_m2": 33.2}, "structure": {"cell": {"a": 7.272, "c": 14.36}, "sites": [["La", "2a", 0, 0, 0], ["La", "4d", 0, 0.5, 0.25], ["La", "8i", 0.1963, 0.1963, 0.3971], ["Ni", "8i", 0.1182, 0.1182, 0.1852], ["Ni", "8i", 0.1383, 0.1383, 0.6985], ["Ni", "16j", 0.1177, 0.3684, 0.0655]], "relaxed_in": "r²SCAN", "starting_structure": "a measured one from the Crystallography Open Database"}, "ground_state": {"method": "r²SCAN", "program": "dft", "energy_above_hull_meV_per_atom": 0, "magnetic_order": "none"}, "notes_on_the_results": {"notes": ["On their own k-mesh, these sums have 0.58 states per eV and atom at the Fermi level.", "The resistivity times λ is 34.0 × 10⁻¹⁶ Ω m² in the ab plane and 31.7 along c, with a harmonic mean of 33.2."]}, "run_times": {"this_property": ["r²SCAN single point with band energies, 10 runs (23 atoms, 147 k-points): from 34 s (bands at 27 k-points) to 7.3 min (bands at 320 k-points) on 16 vCPUs, summing to 33 min.", "BoltzTraP2, band interpolation and Boltzmann transport, 5 runs (23 atoms, 11 bands): from 4 s (27 irreducible k-points) to 10 s (905 irreducible k-points) on 4 vCPUs, summing to 27 s.", "Together these used 8.7 vCPU-hours."]}}